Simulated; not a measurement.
{"formula": "NbTeSe", "space_group": "R3m", "property": "optical response and colour of a metal", "method": {"name": "r²SCAN+rVV10", "program": "dft", "known_error": "In our tests on 21 metals, its reflectance near 633 nm missed the measured one by 4 percentage points in the median, but by 19 to 28 in copper, TiN and AuAl₂, and in an earlier test by 38 in VN."}, "notes": ["The spectrum is that of independent particles, without local fields or spin–orbit coupling. The free electrons' damping isn't calculated, but taken as 0.1 eV. The transitions between bands are smeared by 0.1 eV, and their lifetimes, which would smooth peaks and dips, are left out.", "A reflectance is a flat surface's at normal incidence, and the colour is that of its mirror reflection in daylight. They and ε are means over polarisations. The film is free-standing and has that mean ε, and the sunlight is AM1.5G. The sphere is far smaller than the wavelength, and a value for a range is a mean over photon energy. The dip is the lowest clear local minimum from 390 to 750 nm, and its place is only rough.", "These are the figures of the magnetic order that is given, and can change much with that order. The plasma energy and colour can be far off if the moments are false. Local fields would change ε most for light polarised perpendicular to its layers.", "The lowest plasmon is taken as the first energy at which ε₁ rises through zero with an ε₂ under 2, or under 5 if that zero is sharp. The strongest peak of energy loss can lie far higher.", "The remaining notes are on the crystal's structure and ground state.", "r²SCAN+rVV10 can give a metal moments that are too large, or that the real one lacks, and can choose the wrong order."], "caution": "The crystal's structure or ground state is in some doubt; see the notes after the results.", "structure": {"cell": {"a": 3.586, "c": 20.068}, "sites": [["Nb", "3a", 0, 0, 0], ["Te", "3a", 0, 0, 0.4283], ["Se", "3a", 0, 0, 0.2548]], "relaxed_in": "r²SCAN+rVV10", "starting_structure": "a calculated one, made by putting other elements into a structure from the Materials Project or the Crystallography Open Database and relaxing it with the learned potential PET-OMat"}, "values": {"unscreened_plasma_energy_of_free_electrons_eV": 1.61, "least_unscreened_plasma_energy_over_polarisations_eV": 0.37, "polarisation_of_plasmon_and_onset": "across c", "lowest_plasmon_eV": 7.49, "interband_onset_eV": 0.75, "reflectance_percent": {"450 nm": 37, "550 nm": 35, "633 nm": 36, "650 nm": 35}, "permittivity_at_633_nm": {"ε1": 13, "ε2": 7.4}, "dip_in_reflectance": {"wavelength_nm": 700, "reflectance_percent": 33}, "interband_ε2": {"0.5 eV": 0.0, "0.75 eV": 1.0, "1 eV": 7.7, "1.25 eV": 11, "1.5 eV": 8.3, "2 eV": 8.0, "3 eV": 8.1, "5 eV": 11}, "colour_CIELAB": {"L*": 67, "a*": -1, "b*": -2, "C*": 2}, "sunlight_absorbed_by_an_opaque_piece_percent": 63, "daylight_through_a_10_nm_film_percent": 41, "width_of_hyperbolic_range_eV": 0.08, "absorption_of_a_small_sphere_in_water_um2_per_um3": {"400 to 700 nm": 6.8, "700 to 1350 nm": 3.7}, "mean_interband_ε2_from_800_to_2500_nm": 6.0}, "ground_state": {"method": "r²SCAN+rVV10", "program": "dft", "energy_above_hull_meV_per_atom": 16, "magnetic_order": "ferromagnetic", "kind_of_order_is_decided_in_this_method": false}, "notes_on_the_results": {"notes": ["The free electrons' plasma energy is 1.61 eV (2.0 across c and 0.4 along c). The plasmon is given for light polarised across c, where the crystal conducts best. That polarisation's ε₁ first rises through zero at 0.45 eV, but with an ε₂ of 4.0 that is too damped to count as a plasmon. With such a loss a zero counts only if its width is under a fifth of its energy, and this one's width is 0.10 eV, which depends on the assumed damping. The lowest zero that is sharp, or has little loss, is the plasmon at 7.49 eV. By axis, the lowest plasmons are: 7.49 eV (a zero at 0.45 eV is too damped) across c and none under 8 eV (a zero at 6.43 eV is too damped) along c.", "Up to 8 eV, the mean ε₂ of the transitions between bands has local peaks of 11 at 1.3 eV, 12 at 2.6 eV, 19 at 3.6 eV and 14 at 4.6 eV. For light polarised across c, the ε₂ of the transitions between bands first reaches 1 at 0.75 eV. A clear window, in which it stays under 1 just above the plasmon, is looked for only where the plasmon lies under 5 eV.", "At 633 nm, depending on the polarisation, it reflects 39% across c and 31% along c, a contrast of 7 points by the unrounded values.", "Between 0.5 and 5 eV, a small sphere of it in water absorbs with its most prominent peak at 2.76 eV, where its cross-section for each volume is 11 μm² per μm³ and ε is 7.5 + 11i for the polarisation that absorbs most. By 5 eV that cross-section has risen further, to 48. The sphere's plasmon needs ε₁ near −3.5 and a small ε₂.", "From 0.3 eV, the lowest energy that is looked at, to 0.38 eV the crystal is hyperbolic: ε₁ is negative for one polarisation and positive for another, and in both larger in size than ε₂. The loss matters least at 0.30 eV, where ε is −21 + 13i across c and 12 + 0.46i along c. Its upper end is set by the negative ε₁, and just beyond it ε is −6.0 + 6.0i across c.", "The remaining notes are on the crystal's structure and ground state.", "The magnetic order is undecided, since the lowest states are too close to rank with confidence."]}, "run_times": {"this_property": ["r²SCAN+rVV10 single point with independent-particle optics (3 atoms, 3,200 k-points, 27 empty bands, k·p interpolation between the k-points, spin-polarised): 2.2 min on 16 vCPUs (AMD EPYC)."]}}